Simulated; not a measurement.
{"formula": "K6Si2O7", "space_group": "P2_1/c", "property": "point defect", "of": {"defect": "P on Si's site"}, "method": {"name": "HSE06 supercell at one k-point, with the atoms held where r²SCAN left them after a search in PBEsol, and corrected for its size", "program": "VASP 6.6.1, with our DFT code for the band gap and the permittivities, and pydefect 0.10.1 for the correction"}, "notes": ["Charges from +1 to −1 were calculated, in a supercell of 60 atoms whose images lie 10.9 Å apart. There, at one mean-value k-point, away from Γ, VASP relaxed twelve defect structures with PBEsol, and then, with r²SCAN, the best at each charge that the defect held. A relaxation stops, often at its first step in the second functional, once it is predicted to gain under 4 meV more in the first or 8 meV in the second, and that gain is counted. One that runs out of steps may have up to 50 meV left. The size correction (after Kumagai and Oba) uses a static permittivity of 6.3 to 7.8 by axis.", "Only the nearest neighbours are listed, so longer bonds may be left out.", "The remaining notes are on the crystal's structure and ground state.", "The gap in r²SCAN is typically 20 to 30% too narrow, by our tests."], "caution": "Some of these results are doubtful; see the notes after them.", "values": {"host_band_gap_eV": 5.25, "stable_charges": null, "transition_levels": [{"charges": "+1/-1", "above_valence_band_eV": null, "below_conduction_band_eV": null}]}, "structure": {"cell": {"a": 6.436, "b": 8.87, "c": 10.855, "beta": 124.88}, "sites": [["K", "4e", 0.1028, 0.2179, 0.2224], ["K", "4e", 0.2931, 0.5262, 0.0454], ["K", "4e", 0.4708, 0.149, 0.0857], ["Si", "4e", 0.174, 0.636, 0.6263], ["O", "2a", 0, 0, 0], ["O", "4e", 0.0054, 0.2147, 0.4346], ["O", "4e", 0.2391, 0.5818, 0.7878], ["O", "4e", 0.4279, 0.6589, 0.6287]], "relaxed_in": "r²SCAN", "starting_structure": "a measured one from the Crystallography Open Database"}, "ground_state": {"method": "r²SCAN", "program": "our DFT code", "energy_above_hull_meV_per_atom": 0, "magnetic_order": "none"}, "notes_on_the_results": {"notes": ["VASP then ran HSE06 on two of the defect's structures and on the perfect cell, with the atoms held. Those are the states that were stable in r²SCAN or might become so, and the hybrid hasn't tested any other charge. The valence-band top is the perfect cell's highest level, moved by r²SCAN's step from its k-point to the true top, and the gap of 5.3 eV is HSE06's by our DFT code.", "As the Fermi level rises through the gap, the defect's charge seems to go from +1 to −1. (+1/−1) isn't settled: at a charge of 0, the search for a trapped electron found only one that has at most a quarter of its orbital on any one atom, and whose depth this method can't give. Such a carrier can still be a small polaron that one atom shares with its neighbours. By r²SCAN or r²SCAN+rVV10, with the self-interaction taken out, most that we examined had over two thirds of their orbital on seven atoms. Whatever that state's energy, the charges +1 and −1 cross 4.70 eV above the valence-band top and 0.56 eV below the conduction-band bottom, so the donor level is at least that deep. The charge of −1 may not be stable at all, since the state at a charge of 0 may lie lower.", "Counting from the valence-band top, the study from r²SCAN's energies, in the same gap, has (+1/−1) unsettled at 4.58 eV.", "At a charge of +1, it has 4 O at 1.53 to 1.58 Å, where Si had 4 O at 1.62 to 1.68 Å. At a charge of −1, it has 3 O at 1.61 Å, where Si had 4 O at 1.62 to 1.68 Å (of which 1 O is now 2.92 Å away), and lies 0.4 Å off the site, and 2 O atoms have moved 1.0 to 1.3 Å away from the defect's site.", "HSE06 often makes so wide a gap too narrow, by a few tenths of an eV or, in the widest, by over 2 eV, so levels may lie further from one edge or both than is given, and one just inside the true gap may be missed."], "on_the_method": {"known_error": "Twenty donors' levels were 0.13 eV from measured ones on average, but the eight deeper than 0.1 eV were 0.3 off and the worst 1.2."}}, "run_times": {"this_property": ["Our DFT code, r²SCAN single point (30 atoms, 24 k-points): 13 s on 4 vCPUs (AMD EPYC).", "Our DFT code, HSE06 single point (30 atoms, 12 k-points): 91 s on 16 vCPUs (AMD EPYC).", "Our DFT code, r²SCAN single point with band energies (30 atoms, 40 k-points, bands at 4 k-points): 10 s on 16 vCPUs (AMD EPYC).", "Our DFT code, r²SCAN DFPT Γ-point phonons, permittivity and Born charges with their ground state (30 atoms, 24 k-points, further k-points of its own for the field's response): 84 s on 16 vCPUs (AMD EPYC).", "pydefect, finite-size charge corrections, 17 runs: 2 to 3 s each on 4 vCPUs, summing to 36 s.", "Its runs, timed or not, include those on the perfect crystal, and the semilocal search for the defect's structures."]}}